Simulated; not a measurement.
{"formula": "CaLa2HfO6", "space_group": "R3", "property": "band gap", "method": {"name": "HSE06, without phonons or spin–orbit coupling, but for the values that name the coupling", "program": "dft"}, "notes": ["HSE06's band edges were sought on its k-mesh, at points where the ground state's bands lie at or near their edges, and where its own levels pointed to a narrower gap. So a place that symmetry doesn't fix is usually taken from those bands, and is only rough.", "The change that spin–orbit coupling makes to the gap is from HSE06 made self-consistent with it.", "Coordinates of k are in the reciprocal axes of the conventional cell."], "values": {"band_gap_eV": 6.06, "gap_type": "indirect", "valence_top_at": "near k = (0.48, −0.42, 0.34)", "conduction_bottom_at": "Γ", "least_direct_gap_eV": 6.17, "least_direct_gap_at": "Γ", "band_gap_with_spin_orbit_eV": 6.05, "least_direct_gap_with_spin_orbit_eV": 6.16}, "structure": {"cell": {"a": 5.916, "c": 14.684}, "sites": [["Ca", "3a", 0, 0, 0], ["La", "3a", 0, 0, 0.2313], ["La", "3a", 0, 0, 0.73], ["Hf", "3a", 0, 0, 0.5034], ["O", "9b", 0.0325, 0.7429, 0.597], ["O", "9b", 0.0631, 0.3349, 0.1027]], "relaxed_in": "r²SCAN", "starting_structure": "a calculated one from the Alexandria database"}, "ground_state": {"method": "r²SCAN", "program": "dft", "energy_above_hull_meV_per_atom": 27, "band_gap_eV": 5.09, "band_gap_with_spin_orbit_eV": 5.08, "magnetic_order": "none"}, "notes_on_the_results": {"notes": ["The remaining notes are on the crystal's structure and ground state.", "The crystal lies 27 meV per atom above another structure of this formula, one from OQMD in space group P2_1/c."], "on_the_method": {"known_error": "In our tests on 19 crystals other than halides to which it gave over 6 eV, HSE06 missed the measured gap, mostly an edge of absorption, by 0.65 eV on average, and was usually too narrow."}}, "run_times": {"this_property": ["HSE06 single point with band energies, 2 runs (10 atoms): 12 s (3×3×3 k-mesh, bands at 1 k-point) and 23 s (50 k-points, bands at 5 k-points) on 16 vCPUs (AMD EPYC).", "HSE06+SOC single point with band energies (10 atoms, 3×3×3 k-mesh, bands at 1 k-point): 69 s on 16 vCPUs (AMD EPYC).", "Together these used 28 vCPU-minutes."]}}